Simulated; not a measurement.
{"formula": "SnS2", "space_group": "P-3m1", "property": "phonon-limited carrier mobility", "of": {"carriers": "holes"}, "method": {"name": "Iterated Boltzmann equation with all phonons and electron–phonon matrix elements in PBEsol at the structure given, dipoles and quadrupoles included, on bands that our own script fitted to HSE06's, with spin–orbit coupling in the bands but not in the permittivities", "program": "ABINIT 10.8.3, and our DFT code for HSE06's bands", "known_error": "It leaves out defects, dopants, polarons and two-phonon scattering, and our tests, in which ten mobilities came out 0.7 to 3.2 times those measured, had no carriers as slow as these. None of those ten was across layers, where GaSe's electrons got 5 to 6.5 times their measured mobility."}, "notes": ["The conductivity mass is the harmonic mean over three axes.", "Values without an axis are means over directions.", "The phonon that bends the layers is hard to interpolate, and our own script may have corrected it, which moved that phonon by 15 to 27% in two tests.", "The acoustic phonons' share is that of the resistivity's mean over directions, on the coarser mesh of wavevectors.", "The remaining notes are on the crystal's structure and ground state.", "The gap in r²SCAN+rVV10 is typically 20 to 30% too narrow, by our tests."], "structure": {"cell": {"a": 3.661, "c": 5.965}, "sites": [["Sn", "1a", 0, 0, 0], ["S", "2d", "1/3", "2/3", 0.2455]], "relaxed_in": "r²SCAN+rVV10", "starting_structure": "a measured one from the Crystallography Open Database"}, "values": {"drift_mobility_300K_cm2_per_V_s": 6.4, "drift_mobility_by_axis_300K_cm2_per_V_s": {"a": 2.5, "c": 14}, "weighted_mobility_300K_cm2_per_V_s": 110, "diffusion_coefficient_300K_cm2_per_s": 0.17, "momentum_relaxation_time_300K_fs": 5.6, "acoustic_branches_share_of_resistance_to_nearest_5_percent": 35, "conductivity_mass_300K_in_electron_masses": 1.5, "conductivity_mass_by_axis_300K_in_electron_masses": {"a": 4.6, "c": 0.66}, "density_of_states_mass_of_all_valleys_300K_in_electron_masses": 6.5, "effective_density_of_states_300K_1e19_per_cm3": 42, "modelled_seebeck_coefficient_at_1e18_per_cm3_300K_microvolt_per_K": 660, "modelled_highest_power_factor_300K_microwatt_per_cm_K2": 8.4, "electronic_permittivity": 6.7, "static_permittivity": 13.7, "highest_phonon_energy_meV": 43}, "ground_state": {"method": "r²SCAN+rVV10", "program": "our DFT code", "energy_above_hull_meV_per_atom": 0, "magnetic_order": "none"}, "notes_on_the_results": {"notes": ["The holes lie in six valleys near k = (0.06, 0.06, 0) in the cell's reciprocal vectors. The valleys' places and number are PBEsol's.", "The permittivities are PBEsol's, with its gap widened by 1.02 eV, as much as HSE06 widens it between PBEsol's edges. 1/ε∞ − 1/ε₀, together with the polar phonons' energy, sets how strongly those of long wavelength scatter. At shorter wavelengths the scattering keeps more of PBEsol's own screening.", "The Seebeck coefficient and the power factor are from a model with these carriers alone, in which the conductivity is a power of the energy, fitted to the Boltzmann equation's solution. The power factor is the highest within the doping that the model covers, at about 3 × 10²⁰ per cm³. The model leaves out scattering by dopants, screening by their carriers, and phonon drag. In our tests on 19 samples of seven crystals, within the doping that it covers, it gave 0.3 to 1.4 times the measured Seebeck coefficients, and typically 0.8 times. It gave 1.2 to 6 times four measured power factors. With a third as many wavevectors the power factor is 9% higher. On that mesh the mobility changes the other way, so the difference comes from the model's fitted exponent or the density-of-states mass.", "With PBEsol's own bands (conductivity mass 1.2 mₑ) and electronic permittivity (7.9), the mobility would be about 1.4 times as high. With a third as many wavevectors for the carriers, the mobility is 12% lower, so a finer mesh would probably raise it further. That is for the mean. The coarser mesh gives 2.3 in the basal plane and 12 along c.", "The holes are scattered so strongly that they may be trapped as polarons and hop. Their mobility would then be far lower than this."]}, "run_times": {"this_property": ["ABINIT, PBEsol search for band valleys with its ground state (3 atoms, bands with spin–orbit coupling): 99 s on 32 vCPUs (Intel Xeon).", "ABINIT, PBEsol DFPT electron–phonon coupling with its ground state and iterative Boltzmann mobilities (3 atoms, 75-point q-mesh, k-meshes up to 22×22×18 near the band edge, bands with spin–orbit coupling): 15 min on 60 vCPUs (AMD EPYC)."]}}